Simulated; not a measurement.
{"formula": "Na2MnGeO4", "space_group": "Pc", "property": "piezoelectric response", "method": {"name": "r²SCAN+U (U = 1.7 eV on Mn), from the Berry phases and stresses of strained cells, the Born charges and the vibrations at Γ, at 0 K, with those charges from Berry phases, and with the electronic permittivity in HSE06, in its magnetic order", "program": "dft", "known_error": "In our tests of r²SCAN on three crystals like wurtzite, d₃₃ was 2 to 20% from the measured one, and a soft crystal's coefficients, or those whose electrons' and atoms' parts largely cancel, can be much further off; none of those tests was on a magnet."}, "notes": ["Perturbation theory here doesn't take r²SCAN with spin, so the electronic permittivity, on which k² and g rest in part, is HSE06's. In our tests HSE06's electronic permittivity was 5% below the measured one in MnO, and 7 to 25% below PBEsol+U's in four oxides.", "The coefficients are the independent ones of one domain, in Voigt's notation, with x along a and y in the plane of a and b. e is for a held strain, and d for a free crystal. Both change sign in the inverted crystal.", "The remaining notes are on the crystal's structure and ground state.", "In our tests on oxides of divalent Mn or Ni, the gap in r²SCAN with a U was mostly too narrow, by up to 1.8 eV.", "r²SCAN+U can choose the wrong magnetic order, or give one to a crystal that really has none."], "values": {"largest_longitudinal_e_C_per_m2": 0.9, "largest_longitudinal_d_pC_per_N": 17.7, "largest_shear_d_pC_per_N": 24.7, "size_of_hydrostatic_d_pC_per_N": 2.6, "largest_longitudinal_g_mV_m_per_N": 226, "largest_thickness_coupling_k2_percent": 12.7, "largest_shear_thickness_coupling_k2_percent": 22.5, "largest_clamped_film_e31f_C_per_m2": 0.99, "largest_harvesting_figure_GPa": 15.3, "e_C_per_m2": {"e11": -0.9, "e12": 0.37, "e13": 0.45, "e15": 0.01, "e24": 0.01, "e26": 0.3, "e31": -0.02, "e32": 0.01, "e33": 0.01, "e35": 0.29}, "d_pC_per_N": {"d11": -17.7, "d12": 3.4, "d13": 11.7, "d15": 0.1, "d24": 0.2, "d26": 13.8, "d31": -0.4, "d32": 0.2, "d33": 0.1, "d35": 8.5}, "elastic_constants_GPa": {"C11": 98.7, "C12": 46.4, "C13": 59.1, "C22": 109, "C23": 70.6, "C33": 107, "C44": 32.0, "C55": 34.3, "C66": 21.8, "C15": -0.2, "C25": -0.9, "C35": 0.4, "C46": 0.0}}, "structure": {"cell": {"a": 5.41, "b": 5.768, "c": 8.92, "beta": 127.16}, "sites": [["Na", "2a", 0, 0.1676, 0], ["Na", "2a", 0.2529, 0.3226, 0.7555], ["Mn", "2a", 0.7383, 0.32, 0.2478], ["Ge", "2a", 0.4872, 0.1813, 0.5021], ["O", "2a", 0.1435, 0.1995, 0.4823], ["O", "2a", 0.4131, 0.3004, 0.2967], ["O", "2a", 0.5941, 0.1125, 0.0217], ["O", "2a", 0.7799, 0.336, 0.7054]], "relaxed_in": "r²SCAN+U (U = 1.7 eV on Mn)", "starting_structure": "a calculated one from the Open Quantum Materials Database"}, "ground_state": {"method": "r²SCAN+U", "program": "dft", "energy_above_hull_meV_per_atom": 0, "magnetic_order": "antiferromagnetic"}, "notes_on_the_results": {"notes": ["The longitudinal e is largest in size along a, at −0.90 C/m². Of that, +0.33 comes from the electrons with the atoms held, and −1.23 from the atoms' shifts.", "A plate's most nearly longitudinal thickness vibration has a coupling k² of up to 12.7%, with the plate's normal along a. Along it, the static permittivity with the cell held is 6.3, and the stiffness against stretching is 99 GPa. A shear thickness vibration's k² is up to 22.5%, with the normal along (x, y, z) = (0.82, 0.00, 0.57). Its motion is along (x, y, z) = (−0.60, 0.00, 0.80), with an e of 0.60 C/m² in size and a stiffness at zero field of 23.4 GPa. The static permittivity along that normal is 6.0.", "In a film that its substrate holds in the plane, the transverse coefficient e₃₁,f, which is the charge on its faces for a stretch in the plane, is up to 0.99 C/m² in size, with the film's normal along a. With that normal, e₃₁,f is +0.99 C/m² for a stretch along (x, y, z) = (0.00, 0.00, 1.00), against +0.79 for one across that. Of the +0.99, −0.40 comes from the electrons with the atoms held, and +1.39 from the atoms' shifts. The harvesting figure e₃₁,f²/ε is up to 15.3 GPa, with the normal along a, where the film's relative permittivity is 7.2.", "In size, the largest longitudinal d is 17.7 pC/N, along a. The largest voltage coefficient g of a plate with electrodes on its faces, which is d over the free crystal's permittivity, both along its normal, is 226 mV m/N, along a. The largest shear coefficient of any cut is 24.7 pC/N in size, with the field along (x, y, z) = (0.84, 0.00, 0.54), and the shear in a plane that contains the field. The hydrostatic coefficient, which is the polarisation that an equal pressure on all sides gives, is 2.6 pC/N in size.", "For comparison, the crystal was relaxed again and calculated wholly in PBEsol, with a U of 3.9 eV on Mn. Its volume there is 0.7% larger. Its gap on the k-mesh is then 2.18 eV. That gives a largest longitudinal e of 0.86 C/m² and d of 16.9 pC/N. That relaxation, and any run in PBEsol with phonons or Berry phases, count in this record's times, but not in its values."]}, "run_times": {"this_property": ["r²SCAN+U finite-difference Γ-point phonons with their ground state (32 atoms, 36 k-points, spin-polarised): 27 min on 16 vCPUs (AMD EPYC).", "r²SCAN+U single point with Berry-phase polarisation, 58 runs (32 atoms, spin-polarised): from 33 s (48 k-points) to 75 s (4×4×4 k-mesh) on 16 vCPUs, summing to 51 min.", "HSE06 single point (32 atoms, 12 k-points, spin-polarised): 78 s on 16 vCPUs (AMD EPYC).", "HSE06 DFPT permittivity and Born charges with their ground state (32 atoms, 12 k-points, further k-points of its own for the field's response, spin-polarised): 5.8 min on 32 vCPUs (AMD EPYC).", "PBEsol+U single point (32 atoms, 3×3×3 k-mesh, spin-polarised): 46 s on 4 vCPUs (AMD EPYC).", "PBEsol+U single point (32 atoms, 96 k-points, spin-polarised): 27 s on 16 vCPUs (AMD EPYC).", "PBEsol+U relaxation (32 atoms, 3×3×3 k-mesh, spin-polarised, 4 steps): 18 s on 16 vCPUs (AMD EPYC).", "PBEsol+U single point with band energies, 2 runs (32 atoms, 96 k-points, spin-polarised): 32 s (bands at 11 k-points) and 48 s (bands at 44 k-points) on 16 vCPUs (AMD EPYC).", "PBEsol+U DFPT Γ-point phonons, permittivity and Born charges with their ground state (32 atoms, 36 k-points, further k-points of its own for the field's response, spin-polarised): 4.8 min on 16 vCPUs (AMD EPYC).", "PBEsol+U single point with Berry-phase polarisation, 9 runs (32 atoms, 48 k-points, spin-polarised): 16 to 25 s each on 16 vCPUs (AMD EPYC), summing to 2.9 min.", "Together these used 27 vCPU-hours."]}}